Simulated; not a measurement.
{"formula": "V3Ru2Ga2", "space_group": "R-3m", "property": "Mössbauer parameters", "of": {"nucleus": "99Ru"}, "method": {"name": "r²SCAN", "program": "dft", "known_error": "In our tests its isomer shifts missed 11 measured ones by 0.06 mm/s on average, of a range of 1.9."}, "notes": ["The parameters are for atoms at rest. Velocities are for the γ ray of 89.4 keV. The coupling is eQVzz, for the excited level's tabulated quadrupole moment Q of +231 mb (Stone, IAEA, INDC(NDS)-0833, 2021).", "The hyperfine field rests on the calculated magnetic order, leaves out its orbital and dipolar parts, which can be as large, and isn't given as a value. In our tests on two oxides, with parallel spins, it was 0.9 and 2.9 times the measured one.", "The isomer shift is against Ru metal, from the density at the nucleus by a straight line that is fitted to the measured shifts of 11 sites. Four of those are complex ions, which we calculated in salts of our own choice. We haven't compared this nucleus's calculated couplings with measured ones.", "The gradients are those of the magnetic state, whose order, uneven filling of the orbitals or slight distortion can give a site a gradient or an asymmetry that the structure's symmetry forbids."], "caution": "The crystal's structure or ground state is in some doubt; see the notes after the results.", "values": {"sites": {"Ru": {"isomer_shift_mm_per_s": -0.24, "quadrupole_coupling_mm_per_s": 0.22, "Vzz_1e21_V_per_m2": 2.82, "asymmetry": 0, "Vzz_axis": "along c (along its bonds to Ga and V)", "contact_hyperfine_field_T": null}}}, "structure": {"cell": {"a": 4.246, "c": 18.22}, "sites": [["V", "3a", 0, 0, 0], ["V", "6c", 0, 0, 0.1514], ["Ru", "6c", 0, 0, 0.2854], ["Ga", "6c", 0, 0, 0.4277]], "relaxed_in": "r²SCAN", "starting_structure": "a calculated one from the Alexandria database"}, "ground_state": {"method": "r²SCAN", "program": "dft", "energy_above_hull_meV_per_atom": 16, "magnetic_order": "antiferromagnetic"}, "notes_on_the_results": {"notes": ["At Ru the calculation gives a contact hyperfine field of size 5.2 T.", "By Löwdin's projections, Ru's d orbitals hold 7.43 electrons, and dxy + dx²−y² − (dxz + dyz)/2 − dz² is +0.05, with z along the axis of Vzz. These counts move charge from anions to cations, so they compare only between sites with like neighbours, and to about 0.03 electron. A positive imbalance makes Vzz more positive, but uneven p orbitals, which aren't counted, often outweigh it.", "The remaining notes are on the crystal's structure and ground state.", "Only some starts reach its moments, and DFT often gives such a metal moments that the real one lacks, so this one's may not be real."]}, "run_times": {"this_property": ["r²SCAN single point with electric field gradients, 2 runs (14 atoms, spin-polarised): 46 s (578 k-points) and 59 s (1,024 k-points) on 16 vCPUs (AMD EPYC).", "r²SCAN single point (14 atoms, 675 k-points, spin-polarised): 35 s on 16 vCPUs (AMD EPYC).", "Together these used 37 vCPU-minutes."]}}